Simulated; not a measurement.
{"series": "one dangling bond's passivants (at H116, a dangling bond on Ge, backed by three Ge) in a stack of Al₂O₃ on Ge(001), by the passivant", "what_changes": "the passivant", "about": "These values are gathered from the members' own records, and the series may have further members that aren't given here. A pair of members is compared in the methods that have both. The methods disagree on it if two put it in opposite orders, each by more than any stated margin, and it's otherwise too close to tell if one is within that margin. Signs are counted likewise. A percentage is null where the mean size is within the margin. Agreement between methods doesn't show that they're right.", "quantities": [{"quantity": "the energy that passivation takes up, in eV, with atoms exchanged with their elements and the Fermi level at mid-gap in Ge", "methods_and_checks": ["Plane-wave PAW DFT, with waves that fade out about a cutoff of 510 eV and end at 561, the one k-point (¼, ¼, ¼) and 0.01 eV of Gaussian smearing. The meta-GGA r²SCAN and the screened hybrid HSE06 each relaxed all the atoms, at a fixed lattice. The learned potential PET-MAD proposed the forms. Each defect is in its lowest held charge, and a group such as OH is whole unless a note says otherwise. A layer's band edges are calculated apart, in the same functional on a k-mesh, and lined up by the potential at its inner atoms. They are the bulk material's, and lack a thin layer's confinement, though a monolayer's are those of the lone sheet. A crystal's have r²SCAN's shift from spin–orbit coupling, which nothing else has, and a glass's lie in the tails of its bands. Against 10 measured activation energies of H₂'s reaction with dangling bonds and of the H's loss, with zero-point terms, HSE06 was 0.35 eV off on average (16% of their size). That missed our marks, but beat predicting no change between like cases. The others' mean misses were: HISS 0.36 eV (17%), r²SCAN 0.39 eV (18%). At the Si and Ge of a channel, its barriers counted from H₂ in the gas were on average 0.33 eV too low (21%), and its energies to free an H atom 0.48 eV too high (18%). Some of the measured barriers count from H₂ dissolved in the oxide, which could move that first error by 0.1 eV (6%) either way. Those are all in Si, SiGe, SiC or SiO₂, and no other material's, passivant's or step's energy was checked. r²SCAN's anharmonic X–H stretches were on average 2.6% from 12 measured ones, some of them on free surfaces. That failed our check, as it did no better between like cases than predicting no change. Against 10 measured levels of dangling bonds at Si and SiC under SiO₂, HSE06 was 0.58 eV off on average (28% of the gap). That failed our check, as it did no better between like cases than predicting no change. On Si its +1/0 levels were on average 0.31 eV too low (28%), and its 0/−1 levels 0.13 eV too high (12%). On SiC those of a C adatom over a second-layer C, which may not be the measured centre, were 2.01 eV too high (62%). Against 46 measured levels of main-group defects in bulk crystals, placed in the middle of such stacks' channels, HSE06 gave a value for 43, and was 0.13 eV off on average (7% of the gap). That missed our marks, but beat predicting no change between like cases. Against 24 measured levels of transition metals placed likewise, HSE06 was 0.18 eV off on average (13% of the gap). That passed our check. Against 9 measured levels in insulators, which are less surely assigned, HSE06 gave a value for 7, and was 0.54 eV off on average (8% of the insulator's calculated gap), mostly too low. That missed our marks, but beat predicting no change between like cases. Against 36 measured valence offsets at insulators, HSE06 was 0.73 eV off on average (36% of their size), mostly too low. That missed our marks, but beat predicting no change between like cases. HSE06's isotropic hyperfine couplings were a median of 22% from 9 measured ones. That missed our marks, but beat predicting no change between like cases. For Al₂O₃ on Ge(001), the HSE06 barrier for holes from Ge into amorphous Al₂O₃, as a mean over its interfaces, is 0.90 eV (28%) under one laboratory's measurement. "], "members": [{"member": "B in place of the Ge", "note": "At mid-gap HSE06 has the charge −1 when bare, and 0 with the passivant.", "HSE06": 1.19, "HISS": 1.09, "r²SCAN": 1.21}, {"member": "Cl", "note": "At mid-gap HSE06 has the charge −1 when bare, and 0 with the passivant. The stack was built round an H atom at this site, so a larger passivant may have less room than one that was there as the insulator grew.", "HSE06": -1.0, "HISS": -1.35, "r²SCAN": -1.19}, {"member": "F", "note": "At mid-gap HSE06 has the charge −1 when bare, and 0 with the passivant. The stack was built round an H atom at this site, so a larger passivant may have less room than one that was there as the insulator grew. With the passivant: In HSE06's charge 0 every held start rebonded, so that the defect left the site at which it was made, or spread into the glass.", "HSE06": -3.28, "HISS": -3.47, "r²SCAN": -3.5}, {"member": "H", "note": "At mid-gap HSE06 has the charge −1 when bare, and 0 with the passivant.", "HSE06": -0.45, "HISS": -0.73, "r²SCAN": -0.41}, {"member": "N in place of the Ge", "note": "At mid-gap HSE06 has the charge −1 when bare, and 0 with the passivant. With the passivant: In HSE06's charge −1 the unpaired carrier is diffuse, with 41% of its spin near the defect and at most 9% on any atom, and the level 0/−1 lies near or past a band edge. So that may be a shallow state which this small cell confines, and whose depth it can't give.", "HSE06": 0.73, "HISS": 0.74, "r²SCAN": 0.66}, {"member": "NH₂", "note": "At mid-gap HSE06 has the charge −1 when bare, and 0 with the passivant. The stack was built round an H atom at this site, so a larger passivant may have less room than one that was there as the insulator grew.", "HSE06": -0.97, "HISS": -1.36, "r²SCAN": -1.05}, {"member": "OH", "note": "At mid-gap HSE06 has the charge −1 when bare, and 0 with the passivant. The stack was built round an H atom at this site, so a larger passivant may have less room than one that was there as the insulator grew.", "HSE06": -2.9, "HISS": -3.28, "r²SCAN": -2.98}, {"member": "P in place of the Ge", "note": "At mid-gap HSE06 has the charge −1 when bare, and 0 with the passivant.", "HSE06": -0.63, "HISS": -0.79, "r²SCAN": -0.58}, {"member": "SH", "note": "At mid-gap HSE06 has the charge −1 when bare, and 0 with the passivant. The stack was built round an H atom at this site, so a larger passivant may have less room than one that was there as the insulator grew.", "HSE06": -0.19, "HISS": -0.57, "r²SCAN": -0.24}], "agreement": {"margin": 0.05, "all methods": {"on_each_member's_sign": {"agree": 9, "disagree": 0}, "on_each_pair's_order": {"agree": 35, "disagree": 0, "too_close_to_tell": 1}}, "HISS against HSE06": {"on_each_member's_sign": {"agree": 9, "disagree": 0}, "on_each_pair's_order": {"agree": 35, "disagree": 0, "too_close_to_tell": 1}, "mean_difference": -0.247, "mean_absolute_difference_as_percent_of_the_mean_size": 19.8, "mean_absolute_difference_in_changes_between_members_as_percent_of_their_mean_size": 9.8}, "r²SCAN against HSE06": {"on_each_member's_sign": {"agree": 9, "disagree": 0}, "on_each_pair's_order": {"agree": 35, "disagree": 0, "too_close_to_tell": 1}, "mean_difference": -0.0644, "mean_absolute_difference_as_percent_of_the_mean_size": 7.1, "mean_absolute_difference_in_changes_between_members_as_percent_of_their_mean_size": 6.5}}}, {"quantity": "the level 0/−1 with the passivant, in eV over the valence edge of Ge", "methods_and_checks": ["Plane-wave PAW DFT, with waves that fade out about a cutoff of 510 eV and end at 561, the one k-point (¼, ¼, ¼) and 0.01 eV of Gaussian smearing. The meta-GGA r²SCAN and the screened hybrid HSE06 each relaxed all the atoms, at a fixed lattice. The learned potential PET-MAD proposed the forms. Each defect is in its lowest held charge, and a group such as OH is whole unless a note says otherwise. A layer's band edges are calculated apart, in the same functional on a k-mesh, and lined up by the potential at its inner atoms. They are the bulk material's, and lack a thin layer's confinement, though a monolayer's are those of the lone sheet. A crystal's have r²SCAN's shift from spin–orbit coupling, which nothing else has, and a glass's lie in the tails of its bands. Against 10 measured activation energies of H₂'s reaction with dangling bonds and of the H's loss, with zero-point terms, HSE06 was 0.35 eV off on average (16% of their size). That missed our marks, but beat predicting no change between like cases. The others' mean misses were: HISS 0.36 eV (17%), r²SCAN 0.39 eV (18%). At the Si and Ge of a channel, its barriers counted from H₂ in the gas were on average 0.33 eV too low (21%), and its energies to free an H atom 0.48 eV too high (18%). Some of the measured barriers count from H₂ dissolved in the oxide, which could move that first error by 0.1 eV (6%) either way. Those are all in Si, SiGe, SiC or SiO₂, and no other material's, passivant's or step's energy was checked. r²SCAN's anharmonic X–H stretches were on average 2.6% from 12 measured ones, some of them on free surfaces. That failed our check, as it did no better between like cases than predicting no change. Against 10 measured levels of dangling bonds at Si and SiC under SiO₂, HSE06 was 0.58 eV off on average (28% of the gap). That failed our check, as it did no better between like cases than predicting no change. On Si its +1/0 levels were on average 0.31 eV too low (28%), and its 0/−1 levels 0.13 eV too high (12%). On SiC those of a C adatom over a second-layer C, which may not be the measured centre, were 2.01 eV too high (62%). Against 46 measured levels of main-group defects in bulk crystals, placed in the middle of such stacks' channels, HSE06 gave a value for 43, and was 0.13 eV off on average (7% of the gap). That missed our marks, but beat predicting no change between like cases. Against 24 measured levels of transition metals placed likewise, HSE06 was 0.18 eV off on average (13% of the gap). That passed our check. Against 9 measured levels in insulators, which are less surely assigned, HSE06 gave a value for 7, and was 0.54 eV off on average (8% of the insulator's calculated gap), mostly too low. That missed our marks, but beat predicting no change between like cases. Against 36 measured valence offsets at insulators, HSE06 was 0.73 eV off on average (36% of their size), mostly too low. That missed our marks, but beat predicting no change between like cases. HSE06's isotropic hyperfine couplings were a median of 22% from 9 measured ones. That missed our marks, but beat predicting no change between like cases. For Al₂O₃ on Ge(001), the HSE06 barrier for holes from Ge into amorphous Al₂O₃, as a mean over its interfaces, is 0.90 eV (28%) under one laboratory's measurement. "], "members": [{"member": "B in place of the Ge", "HSE06": 0.42, "HISS": 0.65, "TASK": 0.41, "r²SCAN": 0.16}, {"member": "N in place of the Ge", "note": "With the passivant: In HSE06's charge −1 the unpaired carrier is diffuse, with 41% of its spin near the defect and at most 9% on any atom, and the level 0/−1 lies near or past a band edge. So that may be a shallow state which this small cell confines, and whose depth it can't give.", "HSE06": 0.59, "HISS": 0.88, "TASK": 0.63, "r²SCAN": 0.29}], "agreement": {"margin": 0.05, "HISS against HSE06": {"on_each_member's_sign": {"agree": 2, "disagree": 0}, "on_each_pair's_order": {"agree": 1, "disagree": 0}, "mean_difference": 0.26, "mean_absolute_difference_as_percent_of_the_mean_size": 51.5, "mean_absolute_difference_in_changes_between_members_as_percent_of_their_mean_size": 35.3}, "TASK against HSE06": {"on_each_member's_sign": {"agree": 2, "disagree": 0}, "on_each_pair's_order": {"agree": 1, "disagree": 0}, "mean_difference": 0.015, "mean_absolute_difference_as_percent_of_the_mean_size": 5.0, "mean_absolute_difference_in_changes_between_members_as_percent_of_their_mean_size": 29.4}, "r²SCAN against HSE06": {"on_each_member's_sign": {"agree": 2, "disagree": 0}, "on_each_pair's_order": {"agree": 1, "disagree": 0}, "mean_difference": -0.28, "mean_absolute_difference_as_percent_of_the_mean_size": 55.4, "mean_absolute_difference_in_changes_between_members_as_percent_of_their_mean_size": 23.5}}}, {"quantity": "the binding energy against the free atoms or radicals, in eV, with the Fermi level at mid-gap in Ge", "methods_and_checks": ["Plane-wave PAW DFT, with waves that fade out about a cutoff of 510 eV and end at 561, the one k-point (¼, ¼, ¼) and 0.01 eV of Gaussian smearing. The meta-GGA r²SCAN and the screened hybrid HSE06 each relaxed all the atoms, at a fixed lattice. The learned potential PET-MAD proposed the forms. Each defect is in its lowest held charge, and a group such as OH is whole unless a note says otherwise. A layer's band edges are calculated apart, in the same functional on a k-mesh, and lined up by the potential at its inner atoms. They are the bulk material's, and lack a thin layer's confinement, though a monolayer's are those of the lone sheet. A crystal's have r²SCAN's shift from spin–orbit coupling, which nothing else has, and a glass's lie in the tails of its bands. Against 10 measured activation energies of H₂'s reaction with dangling bonds and of the H's loss, with zero-point terms, HSE06 was 0.35 eV off on average (16% of their size). That missed our marks, but beat predicting no change between like cases. The others' mean misses were: HISS 0.36 eV (17%), r²SCAN 0.39 eV (18%). At the Si and Ge of a channel, its barriers counted from H₂ in the gas were on average 0.33 eV too low (21%), and its energies to free an H atom 0.48 eV too high (18%). Some of the measured barriers count from H₂ dissolved in the oxide, which could move that first error by 0.1 eV (6%) either way. Those are all in Si, SiGe, SiC or SiO₂, and no other material's, passivant's or step's energy was checked. r²SCAN's anharmonic X–H stretches were on average 2.6% from 12 measured ones, some of them on free surfaces. That failed our check, as it did no better between like cases than predicting no change. Against 10 measured levels of dangling bonds at Si and SiC under SiO₂, HSE06 was 0.58 eV off on average (28% of the gap). That failed our check, as it did no better between like cases than predicting no change. On Si its +1/0 levels were on average 0.31 eV too low (28%), and its 0/−1 levels 0.13 eV too high (12%). On SiC those of a C adatom over a second-layer C, which may not be the measured centre, were 2.01 eV too high (62%). Against 46 measured levels of main-group defects in bulk crystals, placed in the middle of such stacks' channels, HSE06 gave a value for 43, and was 0.13 eV off on average (7% of the gap). That missed our marks, but beat predicting no change between like cases. Against 24 measured levels of transition metals placed likewise, HSE06 was 0.18 eV off on average (13% of the gap). That passed our check. Against 9 measured levels in insulators, which are less surely assigned, HSE06 gave a value for 7, and was 0.54 eV off on average (8% of the insulator's calculated gap), mostly too low. That missed our marks, but beat predicting no change between like cases. Against 36 measured valence offsets at insulators, HSE06 was 0.73 eV off on average (36% of their size), mostly too low. That missed our marks, but beat predicting no change between like cases. HSE06's isotropic hyperfine couplings were a median of 22% from 9 measured ones. That missed our marks, but beat predicting no change between like cases. For Al₂O₃ on Ge(001), the HSE06 barrier for holes from Ge into amorphous Al₂O₃, as a mean over its interfaces, is 0.90 eV (28%) under one laboratory's measurement. "], "members": [{"member": "Cl", "note": "At mid-gap HSE06 has the charge −1 when bare, and 0 with the passivant. The stack was built round an H atom at this site, so a larger passivant may have less room than one that was there as the insulator grew.", "HSE06": 2.31, "HISS": 2.56, "r²SCAN": 2.48}, {"member": "F", "note": "At mid-gap HSE06 has the charge −1 when bare, and 0 with the passivant. The stack was built round an H atom at this site, so a larger passivant may have less room than one that was there as the insulator grew. With the passivant: In HSE06's charge 0 every held start rebonded, so that the defect left the site at which it was made, or spread into the glass.", "HSE06": 4.06, "HISS": 4.12, "r²SCAN": 4.35}, {"member": "H", "note": "At mid-gap HSE06 has the charge −1 when bare, and 0 with the passivant.", "HSE06": 2.72, "HISS": 3.0, "r²SCAN": 2.75}, {"member": "NH₂", "note": "At mid-gap HSE06 has the charge −1 when bare, and 0 with the passivant. The stack was built round an H atom at this site, so a larger passivant may have less room than one that was there as the insulator grew.", "HSE06": 2.45, "HISS": 2.72, "r²SCAN": 2.53}, {"member": "OH", "note": "At mid-gap HSE06 has the charge −1 when bare, and 0 with the passivant. The stack was built round an H atom at this site, so a larger passivant may have less room than one that was there as the insulator grew.", "HSE06": 3.29, "HISS": 3.51, "r²SCAN": 3.43}, {"member": "SH", "note": "At mid-gap HSE06 has the charge −1 when bare, and 0 with the passivant. The stack was built round an H atom at this site, so a larger passivant may have less room than one that was there as the insulator grew.", "HSE06": 1.53, "HISS": 1.8, "r²SCAN": 1.68}], "agreement": {"margin": 0.05, "all methods": {"on_each_member's_sign": {"agree": 6, "disagree": 0}, "on_each_pair's_order": {"agree": 14, "disagree": 0, "too_close_to_tell": 1}}, "HISS against HSE06": {"on_each_member's_sign": {"agree": 6, "disagree": 0}, "on_each_pair's_order": {"agree": 15, "disagree": 0}, "mean_difference": 0.225, "mean_absolute_difference_as_percent_of_the_mean_size": 8.3, "mean_absolute_difference_in_changes_between_members_as_percent_of_their_mean_size": 8.0}, "r²SCAN against HSE06": {"on_each_member's_sign": {"agree": 6, "disagree": 0}, "on_each_pair's_order": {"agree": 14, "disagree": 0, "too_close_to_tell": 1}, "mean_difference": 0.143, "mean_absolute_difference_as_percent_of_the_mean_size": 5.3, "mean_absolute_difference_in_changes_between_members_as_percent_of_their_mean_size": 10.0}}}]}